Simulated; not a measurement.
{"formula": "C14H8O3", "space_group": "P2_12_12", "property": "band gap", "method": {"name": "HSE06, without phonons or spin–orbit coupling, but for the values that name the coupling", "program": "dft", "known_error": ""}, "notes": ["Coordinates of k are in the reciprocal axes of the conventional cell."], "values": {"band_gap_eV": 3.87, "gap_type": "indirect", "valence_top_at": "zone-boundary point k = (0, 0, 0.5)", "conduction_bottom_at": "zone-boundary point k = (0.5, 0.5, 0)", "least_direct_gap_eV": 3.99, "least_direct_gap_at": "zone-boundary point k = (0, 0, 0.5)", "band_gap_with_spin_orbit_eV": 3.87}, "structure": {"cell": {"a": 3.75, "b": 17.026, "c": 7.312}, "sites": [["C", "4c", 0.0386, 0.0919, 0.3821], ["C", "4c", 0.0637, 0.0409, 0.2311], ["C", "4c", 0.1025, 0.9297, 0.5627], ["C", "4c", 0.1427, 0.1706, 0.3668], ["C", "4c", 0.1849, 0.6492, 0.944], ["C", "4c", 0.2012, 0.0721, 0.0682], ["C", "4c", 0.2133, 0.6991, 0.794], ["H", "4c", 0.0716, 0.6696, 0.0716], ["H", "4c", 0.1165, 0.2081, 0.4856], ["H", "4c", 0.124, 0.7595, 0.8017], ["H", "4c", 0.2252, 0.0347, 0.9494], ["O", "2a", 0, 0, 0.6402], ["O", "4c", 0.2256, 0.3867, 0.3407]], "relaxed_in": "r²SCAN+rVV10", "starting_structure": "a measured one from the Crystallography Open Database"}, "ground_state": {"method": "r²SCAN+rVV10", "program": "dft", "energy_above_hull_meV_per_atom": 233, "band_gap_eV": 3.19, "magnetic_order": "none"}, "notes_on_the_results": {"notes": ["Spin–orbit coupling doesn't change the gap in r²SCAN on this structure, and so is taken not to change HSE06's."]}, "run_times": {"this_property": ["HSE06 single point with band energies (50 atoms, 18 k-points, bands at 6 k-points): 51 s on 16 vCPUs (Intel Xeon).", "r²SCAN single point (50 atoms, 20 k-points): 29 s on 4 vCPUs (Intel Xeon).", "r²SCAN single point (50 atoms, 100 k-points): 28 s on 16 vCPUs (Intel Xeon).", "r²SCAN single point with band energies, 2 runs (50 atoms, 20 k-points): 8 s (bands at 30 k-points) and 26 s (bands at 47 k-points) on 16 vCPUs.", "r²SCAN+SOC single point with band energies (50 atoms, 20 k-points, with a search for the band edges over many further k-points): 3.4 min on 16 vCPUs (Intel Xeon).", "Together these used 87 vCPU-minutes.", "Of these, the runs added for a study of the band edges with spin–orbit coupling (methods run: r²SCAN, r²SCAN+SOC) used 73 vCPU-minutes.", "A calculation may also rest on runs that weren't added for it."]}}